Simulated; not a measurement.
{"material": "amorphous B₀.₉Ti₀.₁O₁.₅₅ on 4H-SiC", "family": "amorphous insulators on GaN and silicon carbide", "design": {"channel": "4H-SiC", "host": "B", "guest": "Ti", "share": 0.1, "nitrogen": 0}, "what": "one cell of amorphous B₀.₉Ti₀.₁O₁.₅₅", "formula": "Ti5B46O79", "method": "Quenched from the melt with the learned potential PET-MAD, which also gave the vibrations, and relaxed with its cell in r²SCAN (our DFT code). The gap with vibrations is from one snapshot, so its difference from the gap at rest is noisy. A gap is at Γ. It passes over one filled level for every 20 anions, and up to as many empty ones that are spread over fewer than ten atoms. The optical permittivity is from r²SCAN in VASP.", "check_against_measurements": {"summary": "Barriers for holes were compared with 18 photoemission values from three groups, mostly of simple oxides on GaN. A change of insulator within one group's values was 0.63 eV off, against 1.03 eV for predicting no change, but among the metal oxides alone it was hardly better than predicting no change. Barriers for electrons failed the same check (1.6 eV off, no better than no change), and oxynitrides, the interface's own dipole and the other properties are unchecked.", "properties": {"barrier for holes": {"bar": "missed, with an error in a change of 0.63 eV, where 0.5 was allowed and predicting no change gives 1.03", "least_change_taken_as_resolved": "0.65 eV"}}, "failed": {"barrier for electrons": "an error in a change of 1.63 eV, against a bar of 0.50 and 1.60 for predicting no change"}}, "known_limit": "Against 12 measured cases on GaN and SiC, ten of this method's conduction edges were within about 0.8 eV, as often high as low. MgO's was about 3 eV too low, and that of an oxide of Al and Ti 1.5 eV too high. So a change in the barrier for electrons between insulators was no better than predicting none.", "caveats": ["By our own rule, a cell is partly crystallised if its cations' strongest Bragg peak is over half a perfect crystal's. Glassy ones have 0.15 to 0.4 of it, and some lie between.", "The hybrid's gaps of these glasses can miss those of real films by about 2 eV either way. Silica's is 9.9 eV against a measured 8.9 (Afanas'ev and Stesmans, 2000), and MgO's barriers on GaN are 2.3 eV for holes and 0.1 for electrons, against a measured 1.2 and 2.8 (Supardan and colleagues, 2019)."], "quench_ps": 14.7, "partly_crystallised": false, "density_g_cm3": 1.681, "optical_permittivity_zz": 2.164, "gap_ev": {"r2scan": 4.692, "hse06": 6.068, "dielectric_dependent_pbe0": 9.205, "dielectric_dependent_pbe0_with_vibrations": 8.64}, "cations": {"B": {"anions_around": 3.0, "median_bond_angstrom": 1.367}, "Ti": {"anions_around": 4.4, "median_bond_angstrom": 1.816}}, "largest_force_left_ev_angstrom": 0.052, "structure_from_learned_potential": {"lattice_angstrom": [[12.343, 0.0, 0.0], [0.0, 12.343, 0.0], [0.0, 0.0, 12.343]], "sites_fractional": [["B", 0.6174, 0.9968, 0.4643], ["B", 0.3189, 0.4053, 0.0445], ["B", 0.6203, 0.6012, 0.2059], ["O", 0.771, 0.3117, 0.1715], ["O", 0.5671, 0.3487, 0.6705], ["B", 0.1378, 0.1424, 0.9307], ["B", 0.0916, 0.6086, 0.487], ["B", 0.4175, 0.6369, 0.2086], ["O", 0.4762, 0.2518, 0.408], ["O", 0.6623, 0.9976, 0.5646], ["O", 0.1344, 0.5489, 0.5707], ["B", 0.4463, 0.043, 0.8002], ["O", 0.9045, 0.2559, 0.2954], ["O", 0.6307, 0.6131, 0.6137], ["O", 0.1177, 0.5828, 0.3826], ["O", 0.3977, 0.7077, 0.1249], ["O", 0.121, 0.9266, 0.9769], ["B", 0.472, 0.1443, 0.4333], ["B", 0.1797, 0.3194, 0.7283], ["O", 0.0288, 0.6978, 0.5027], ["B", 0.0175, 0.904, 0.2894], ["O", 0.4302, 0.4404, 0.7588], ["O", 0.5958, 0.7144, 0.8911], ["O", 0.1867, 0.4586, 0.252], ["O", 0.2206, 0.4293, 0.9994], ["B", 0.5506, 0.0385, 0.9639], ["O", 0.329, 0.5898, 0.2579], ["O", 0.9576, 0.8221, 0.0097], ["O", 0.2449, 0.0048, 0.1022], ["Ti", 0.7556, 0.6406, 0.6878], ["O", 0.3819, 0.9248, 0.3989], ["O", 0.5296, 0.3033, 0.8546], ["O", 0.069, 0.3976, 0.3898], ["B", 0.3898, 0.3167, 0.3856], ["O", 0.7734, 0.5451, 0.8009], ["O", 0.4538, 0.0419, 0.9119], ["B", 0.9382, 0.1924, 0.6121], ["O", 0.934, 0.1025, 0.6745], ["O", 0.1321, 0.189, 0.3175], ["B", 0.9545, 0.8863, 0.4676], ["B", 0.2146, 0.1109, 0.108], ["O", 0.7454, 0.0468, 0.0721], ["B", 0.2041, 0.9168, 0.0492], ["B", 0.2191, 0.4346, 0.8877], ["O", 0.7196, 0.7031, 0.0377], ["O", 0.6704, 0.957, 0.2196], ["O", 0.046, 0.139, 0.8707], ["B", 0.0839, 0.458, 0.6071], ["B", 0.548, 0.6149, 0.8808], ["B", 0.1264, 0.9616, 0.4377], ["O", 0.892, 0.8241, 0.5352], ["B", 0.3248, 0.0068, 0.4465], ["Ti", 0.9319, 0.063, 0.818], ["B", 0.9302, 0.7212, 0.5481], ["O", 0.3457, 0.4372, 0.1457], ["B", 0.4965, 0.3241, 0.9596], ["O", 0.5571, 0.0037, 0.0688], ["O", 0.6066, 0.5213, 0.8959], ["B", 0.6382, 0.2698, 0.6379], ["O", 0.0426, 0.94, 0.5073], ["O", 0.9737, 0.4559, 0.6019], ["O", 0.9848, 0.1944, 0.5108], ["O", 0.3165, 0.8379, 0.2413], ["Ti", 0.688, 0.3892, 0.0812], ["O", 0.858, 0.765, 0.1646], ["B", 0.2333, 0.2147, 0.2797], ["O", 0.6607, 0.1827, 0.7017], ["B", 0.8979, 0.3781, 0.5866], ["B", 0.5089, 0.3636, 0.764], ["O", 0.5693, 0.3104, 0.0409], ["B", 0.7421, 0.0781, 0.9653], ["B", 0.3996, 0.8791, 0.3003], ["O", 0.4414, 0.6086, 0.8546], ["O", 0.8936, 0.2875, 0.6512], ["O", 0.2558, 0.8192, 0.0599], ["O", 0.73, 0.3123, 0.358], ["O", 0.6433, 0.0721, 0.91], ["O", 0.6432, 0.5075, 0.153], ["O", 0.2207, 0.9972, 0.4801], ["O", 0.5018, 0.8749, 0.2571], ["B", 0.9407, 0.8226, 0.1186], ["O", 0.2971, 0.282, 0.3395], ["O", 0.1628, 0.359, 0.8315], ["O", 0.238, 0.1311, 0.883], ["O", 0.3947, 0.4246, 0.4128], ["O", 0.1435, 0.3708, 0.6391], ["Ti", 0.0217, 0.2586, 0.3823], ["B", 0.0207, 0.8904, 0.9478], ["O", 0.9329, 0.8849, 0.3584], ["O", 0.5834, 0.4818, 0.4674], ["B", 0.5635, 0.5625, 0.5461], ["B", 0.8025, 0.2941, 0.2761], ["B", 0.3241, 0.7896, 0.141], ["O", 0.3914, 0.3549, 0.9756], ["O", 0.7294, 0.849, 0.9128], ["O", 0.7567, 0.7758, 0.7383], ["B", 0.7626, 0.7171, 0.1402], ["B", 0.7571, 0.8626, 0.8056], ["O", 0.7003, 0.6773, 0.2231], ["O", 0.366, 0.0954, 0.7466], ["O", 0.5184, 0.6166, 0.2461], ["O", 0.1134, 0.9455, 0.3278], ["O", 0.8701, 0.6451, 0.6], ["O", 0.6302, 0.9095, 0.3987], ["O", 0.7625, 0.4337, 0.9595], ["O", 0.1383, 0.1556, 0.0411], ["O", 0.6807, 0.2739, 0.537], ["B", 0.1261, 0.4801, 0.3422], ["B", 0.2771, 0.1511, 0.7827], ["O", 0.8306, 0.1143, 0.9145], ["O", 0.5645, 0.0865, 0.4249], ["B", 0.4691, 0.485, 0.4641], ["O", 0.2678, 0.1736, 0.1837], ["O", 0.8282, 0.3935, 0.5016], ["B", 0.2848, 0.4965, 0.2196], ["O", 0.5237, 0.9914, 0.7401], ["B", 0.7179, 0.5009, 0.8852], ["B", 0.3833, 0.5211, 0.8179], ["B", 0.6826, 0.7541, 0.948], ["B", 0.5988, 0.9135, 0.2922], ["O", 0.9778, 0.9266, 0.8528], ["O", 0.3742, 0.1034, 0.4665], ["O", 0.4506, 0.5708, 0.5363], ["O", 0.235, 0.2254, 0.7123], ["O", 0.0116, 0.8805, 0.1818], ["B", 0.656, 0.0023, 0.1206], ["O", 0.7767, 0.9642, 0.7651], ["B", 0.7434, 0.3287, 0.4665], ["O", 0.2748, 0.5174, 0.838], ["Ti", 0.6579, 0.038, 0.7042]]}, "structure_after_r2scan": {"lattice_angstrom": [[12.126, -0.393, -0.348], [-0.393, 13.41, -0.125], [-0.348, -0.125, 12.173]], "sites_fractional": [["B", 0.6204, 0.0247, 0.4343], ["B", 0.3197, 0.4118, 0.055], ["B", 0.6053, 0.6346, 0.2119], ["O", 0.7825, 0.3715, 0.2014], ["O", 0.5596, 0.3386, 0.6812], ["B", 0.1458, 0.1311, 0.9356], ["B", 0.1053, 0.5824, 0.5086], ["B", 0.3955, 0.6414, 0.2172], ["O", 0.4858, 0.2522, 0.3652], ["O", 0.6456, 0.0337, 0.5439], ["O", 0.1412, 0.5263, 0.5947], ["B", 0.4225, 0.0325, 0.7719], ["O", 0.8939, 0.2633, 0.3012], ["O", 0.6628, 0.5971, 0.6126], ["O", 0.1233, 0.5533, 0.4032], ["O", 0.3655, 0.7069, 0.1371], ["O", 0.1149, 0.9244, 0.9741], ["B", 0.4908, 0.1561, 0.3988], ["B", 0.1781, 0.3013, 0.7339], ["O", 0.0583, 0.6712, 0.5213], ["B", 0.03, 0.8981, 0.295], ["O", 0.4259, 0.4278, 0.7598], ["O", 0.582, 0.7133, 0.8613], ["O", 0.1874, 0.4417, 0.27], ["O", 0.2197, 0.427, 0.0036], ["B", 0.5367, 0.0223, 0.9372], ["O", 0.3125, 0.5849, 0.2632], ["O", 0.9366, 0.8424, 0.0064], ["O", 0.2501, 0.993, 0.1083], ["Ti", 0.7775, 0.6531, 0.7009], ["O", 0.3994, 0.9505, 0.387], ["O", 0.5354, 0.3245, 0.8741], ["O", 0.0747, 0.3798, 0.4079], ["B", 0.3964, 0.3085, 0.3713], ["O", 0.7802, 0.5873, 0.8305], ["O", 0.4357, 0.0185, 0.884], ["B", 0.9441, 0.1825, 0.6078], ["O", 0.9357, 0.0965, 0.6653], ["O", 0.1193, 0.1881, 0.3041], ["B", 0.9962, 0.8562, 0.4788], ["B", 0.224, 0.0902, 0.1201], ["O", 0.7432, 0.041, 0.0457], ["B", 0.1991, 0.9126, 0.0515], ["B", 0.2186, 0.4173, 0.8903], ["O", 0.6904, 0.7367, 0.0279], ["O", 0.6746, 0.953, 0.1929], ["O", 0.0461, 0.1322, 0.8784], ["B", 0.0897, 0.4399, 0.6271], ["B", 0.54, 0.6164, 0.8639], ["B", 0.1525, 0.9615, 0.4428], ["O", 0.94, 0.7983, 0.5507], ["B", 0.3491, 0.0248, 0.4393], ["Ti", 0.93, 0.0631, 0.8103], ["B", 0.9693, 0.7039, 0.5722], ["O", 0.3435, 0.4388, 0.1615], ["B", 0.5025, 0.3523, 0.9763], ["O", 0.5507, 0.9905, 0.0424], ["O", 0.6046, 0.5416, 0.9001], ["B", 0.6211, 0.2625, 0.6466], ["O", 0.0857, 0.9166, 0.5169], ["O", 0.9772, 0.4362, 0.6306], ["O", 0.9887, 0.187, 0.507], ["O", 0.3112, 0.8376, 0.2521], ["Ti", 0.6955, 0.4398, 0.11], ["O", 0.8398, 0.7912, 0.1617], ["B", 0.2288, 0.2021, 0.2849], ["O", 0.6373, 0.1805, 0.7075], ["B", 0.9006, 0.3594, 0.6058], ["B", 0.5069, 0.3628, 0.7738], ["O", 0.5785, 0.3577, 0.0626], ["B", 0.7324, 0.0718, 0.9394], ["B", 0.4021, 0.8918, 0.2953], ["O", 0.4322, 0.5949, 0.832], ["O", 0.9067, 0.2678, 0.6537], ["O", 0.2398, 0.8203, 0.0656], ["O", 0.7241, 0.3082, 0.3704], ["O", 0.6277, 0.0614, 0.8842], ["O", 0.6464, 0.5491, 0.174], ["O", 0.2476, 0.0116, 0.4802], ["O", 0.4987, 0.8865, 0.2422], ["B", 0.9278, 0.84, 0.1172], ["O", 0.2908, 0.2746, 0.3445], ["O", 0.1711, 0.3323, 0.8418], ["O", 0.2409, 0.1247, 0.8812], ["O", 0.4092, 0.4064, 0.4094], ["O", 0.1492, 0.359, 0.649], ["Ti", 0.0209, 0.2521, 0.3816], ["B", 0.0066, 0.9003, 0.9449], ["O", 0.9643, 0.8511, 0.3685], ["O", 0.6049, 0.4668, 0.4687], ["B", 0.5895, 0.5441, 0.546], ["B", 0.8002, 0.3151, 0.2924], ["B", 0.3064, 0.7889, 0.1506], ["O", 0.3943, 0.3714, 0.9874], ["O", 0.7019, 0.8571, 0.8866], ["O", 0.7615, 0.7835, 0.7243], ["B", 0.7365, 0.7521, 0.1329], ["B", 0.738, 0.8675, 0.7812], ["O", 0.6706, 0.7216, 0.2155], ["O", 0.3406, 0.0857, 0.7269], ["O", 0.5019, 0.6295, 0.2509], ["O", 0.1226, 0.9557, 0.332], ["O", 0.908, 0.645, 0.6391], ["O", 0.6401, 0.9394, 0.3791], ["O", 0.7657, 0.4856, 0.9891], ["O", 0.1543, 0.1357, 0.0479], ["O", 0.6591, 0.2674, 0.5434], ["B", 0.1301, 0.4591, 0.3614], ["B", 0.2638, 0.1405, 0.7746], ["O", 0.8174, 0.1109, 0.8857], ["O", 0.5786, 0.1028, 0.3759], ["B", 0.4885, 0.4654, 0.4631], ["O", 0.2742, 0.1433, 0.209], ["O", 0.8186, 0.3785, 0.5303], ["B", 0.2794, 0.4896, 0.2328], ["O", 0.4973, 0.9948, 0.7049], ["B", 0.7196, 0.5392, 0.9069], ["B", 0.3765, 0.5042, 0.8087], ["B", 0.6604, 0.7683, 0.9261], ["B", 0.6026, 0.9254, 0.2715], ["O", 0.9613, 0.9372, 0.8497], ["O", 0.4034, 0.1165, 0.4552], ["O", 0.474, 0.5461, 0.5346], ["O", 0.2177, 0.2109, 0.71], ["O", 0.0099, 0.8886, 0.1838], ["B", 0.655, 0.9944, 0.0939], ["O", 0.748, 0.9602, 0.7375], ["B", 0.731, 0.3197, 0.4818], ["O", 0.2681, 0.4929, 0.8328], ["Ti", 0.637, 0.0453, 0.6897]]}, "run_times": ["r²SCAN and HSE06 on the channel's crystal in our DFT code (8 atoms): 8 s on 16 vCPUs (Intel Xeon).", "melt, quench and vibrations of the glass with PET-MAD, 6 runs (130 atoms): 2,050 to 2,421 s each on 4 vCPUs (Intel Xeon).", "r²SCAN relaxation of the glass in our DFT code, 6 runs (130 atoms): 234 to 874 s each on 16 vCPUs (AMD EPYC).", "levels of the glass in our DFT code, once with HSE06 and twice with dielectric-dependent PBE0, 6 runs (130 atoms): 256 to 439 s each on 16 vCPUs (AMD EPYC).", "melt and quench of the insulator on the channel with PET-MAD, 10 runs (300 atoms): 1,694 to 3,412 s each on 16 vCPUs (AMD EPYC).", "r²SCAN relaxation of the stack in our DFT code, 10 runs (396 atoms): 283 to 618 s each on 16 vCPUs (Intel Xeon)."]}